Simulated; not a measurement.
{"formula": "NbSbO4", "space_group": "Pnna", "property": "Bader charges", "method": {"name": "r²SCAN, with Bader's analysis of the density", "program": "our DFT code", "known_error": "In our tests on over 100 crystals, our DFT code's and VASP's mean charges of an element differed by 0.01 e in the median, and by about 0.3 e at most, in perchlorates, where our DFT code's match a calculation with all the electrons."}, "notes": ["Sites are numbered by element in the order of the structure's list, and are given only where an element's atoms differ by 0.05 e or more.", "A Bader charge is not an oxidation state: in a salt it's usually smaller, and in an alloy it also counts how the atoms share the space.", "Our own script averages the atoms' charges, and gives any maximum of the density on a bond between two like atoms of a non-metal or metalloid to those atoms.", "The values leave out spin–orbit coupling.", "The remaining notes are on the crystal's structure and ground state.", "The gap in r²SCAN is typically 20 to 30% too narrow, by our tests."], "structure": {"cell": {"a": 5.585, "b": 11.889, "c": 4.994}, "sites": [["Nb", "4d", 0.1358, 0.25, 0.25], ["Sb", "4c", 0.25, 0, 0.6929], ["O", "8e", 0.0792, 0.0949, 0.4175], ["O", "8e", 0.1537, 0.6991, 0.5078]], "relaxed_in": "r²SCAN", "starting_structure": "a calculated one from the Materials Project"}, "values": {"mean_charges_e": {"Nb": 2.89, "Sb": 2.03, "O": -1.23}, "charges_of_unlike_sites_e": {"O1": -1.29, "O2": -1.18}, "mean_basin_volumes_Å3": {"Nb": 9.1, "Sb": 19.0, "O": 13.7}}, "ground_state": {"method": "r²SCAN", "program": "our DFT code", "energy_above_hull_meV_per_atom": 0, "magnetic_order": "none"}, "run_times": {"this_property": ["Our DFT code, r²SCAN single point with Bader charges (24 atoms, 120 k-points): 15 s on 16 vCPUs (AMD EPYC)."]}}